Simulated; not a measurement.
{"formula": "Ti3Mo2In", "space_group": "P4/mmm", "property": "plasma frequency and Fermi velocity", "method": {"name": "r²SCAN", "program": "The DFT code and BoltzTraP2 26.3.1", "known_error": "In our tests on 28 metals, its plasma frequencies missed the measured ones by 13% in the median and were mostly too high, most of all in the magnets Fe and FeSn, at 1.7 and 2.6 times the measured."}, "notes": ["BoltzTraP2 interpolated the bands from 192 irreducible k-points. The sums over the Fermi surface are at 300 K, without spin–orbit coupling. The plasma frequency is Drude's, unscreened. All electrons are taken to have one mean free path λ, which isn't calculated. Correlations that make electrons heavier are left out."], "structure": {"cell": {"a": 3.255, "c": 9.588}, "sites": [["Ti", "1a", 0, 0, 0], ["Ti", "2g", 0, 0, 0.3042], ["Mo", "2h", 0.5, 0.5, 0.1653], ["In", "1d", 0.5, 0.5, 0.5]], "relaxed_in": "r²SCAN", "starting_structure": "a calculated one from the Alexandria database"}, "values": {"plasma_frequency_eV": 4.63, "rms_fermi_velocity_1e5_m_per_s": 4.13, "resistivity_times_mean_free_path_1e-16_ohm_m2": 10.0, "lowest_plasma_frequency_eV": 1.98, "highest_plasma_frequency_eV": 5.49, "resistivity_times_mean_free_path_along_best_axis_1e-16_ohm_m2": 7.15, "resistivity_times_mean_free_path_along_worst_axis_1e-16_ohm_m2": 50.2}, "ground_state": {"method": "r²SCAN", "program": "dft", "energy_above_hull_meV_per_atom": 39, "magnetic_order": "none"}, "notes_on_the_results": {"notes": ["The plasma frequency is 5.49 eV in the ab plane and 1.98 along c, with a root mean square of 4.63. On their own k-mesh, these sums have 0.81 states per eV and atom at the Fermi level.", "The resistivity times λ is 7.15 × 10⁻¹⁶ Ω m² in the ab plane and 50.2 along c, with a harmonic mean of 10.0."]}, "run_times": {"this_property": ["r²SCAN single point with band energies, 3 runs (6 atoms, 432 k-points): from 13 s (bands at 84 k-points) to 25 s (bands at 320 k-points) on 4 vCPUs (AMD EPYC), summing to 54 s.", "BoltzTraP2, band interpolation and Boltzmann transport, 2 runs (6 atoms, 7 bands): 4 s (84 irreducible k-points) and 4 s (192 irreducible k-points) on 4 vCPUs (AMD EPYC).", "Together these used 4.1 vCPU-minutes."]}}